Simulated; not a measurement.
{"formula": "Nd3RuO7", "space_group": "Amm2", "property": "surface energy and band edges", "of": {"face": "(1 1 0)", "terminations": ["O, with O at 0.51 Å and O at 0.82 Å beneath it as cut", "O, with O at 0.30 Å and O at 0.51 Å beneath it as cut"]}, "method": {"name": "r²SCAN on a slab", "program": "our DFT code"}, "notes": ["The cut breaks 14.1 Nd–O (2.37 to 2.58 Å) and 2.0 Ru–O (1.97 to 1.98 Å) bonds per nm², for the two new faces together.", "The slab's two sides differ, so its energy and stress are their means, and any pair of numbers is in the order of the terminations.", "The slab is bare and stoichiometric. A learned potential (PET-OMat) chose its cut and starting positions, from which r²SCAN relaxed it, with its middle held.", "The remaining notes are on the crystal's structure and ground state.", "Nd is calculated as trivalent, with its 4f electrons held in the core, so their moment and levels are left out. Its PAW file is pslibrary's, regenerated with an added f projector that was set by agreement with VASP.", "r²SCAN can choose the wrong magnetic order, or give one to a crystal that really has none."], "caution": "The crystal's structure or ground state is in some doubt; see the notes after the results.", "structure": {"cell": {"a": 7.514, "b": 10.922, "c": 7.504}, "sites": [["Nd", "4c", 0.2475, 0, 0], ["Nd", "4d", 0, 0.2184, 0.3386], ["Nd", "4e", 0.5, 0.2252, 0.7234], ["Ru", "4c", 0.2515, 0, 0.5347], ["O", "2a", 0, 0, 0.4583], ["O", "2b", 0.5, 0, 0.6216], ["O", "4d", 0, 0.1331, 0.0582], ["O", "4e", 0.5, 0.1308, 0.0027], ["O", "8f", 0.2111, 0.1248, 0.7229], ["O", "8f", 0.2934, 0.127, 0.3628]], "relaxed_in": "r²SCAN", "starting_structure": "a calculated one from the Materials Project", "slab": {"atoms": 264, "thickness_A": 18.6, "surface_cell": {"a": 13.26, "b": 15.01, "gamma": 90.0}}}, "values": {"mean_surface_energy_J_per_m2": null, "ionisation_energy_eV": null, "electron_affinity_eV": null}, "ground_state": {"method": "r²SCAN", "program": "our DFT code", "energy_above_hull_meV_per_atom": 0, "magnetic_order_without_4f_moments": "antiferromagnetic"}, "notes_on_the_results": {"notes": ["The slab, or the cell that it's set against, may not have kept the crystal's state of spins and orbitals, since the slab has under a quarter of that cell's gap. More than 3.5 Å below the face, neighbouring atoms move 1.0 Å against each other as the slab relaxes, so it may no longer be a piece of this crystal. So its figures are unreliable, and none is given as a value.", "The remaining notes are on the crystal's structure and ground state.", "The crystal's relaxation began in space group Cmcm with 22 atoms in the primitive cell, and didn't keep that symmetry.", "The pattern of the opposed spins is in doubt, since the order that was lowest in rougher runs seems to lack a change of structure by which the ground state gained.", "Without a U, the gap in r²SCAN of a compound with moments on an open d shell can be several times too narrow.", "The ground state leaves out spin–orbit coupling, which is strong on Ru, and can change or remove the moments, and with them the order and any gap."], "on_the_method": {"known_error": "None applies, since it gives no value."}}, "run_times": {"this_property": ["The learned potential PET-OMat, first guess at the structure, which DFT may not use (44 atoms): 11 s on 4 vCPUs (AMD EPYC).", "The learned potential PET-OMat, screening and relaxations of candidate slabs, 5 runs: from 1.9 min (at most 96 atoms, 1 face) to 12 min (at most 200 atoms, 8 faces) on 16 vCPUs (AMD EPYC), summing to 23 min.", "Our DFT code, r²SCAN single point, 26 runs (spin-polarised): from 25 s (44 atoms, 16 k-points) to 21 min (264 atoms, 4 k-points, cell with vacuum) on 16 vCPUs (AMD EPYC), summing to 2.9 h.", "Our DFT code, r²SCAN single point, 8 runs (spin-polarised): from 5.4 min (44 atoms, 378 k-points) to 95 min (264 atoms, 20 k-points, cell with vacuum) on 32 vCPUs, summing to 4.6 h.", "Our DFT code, r²SCAN relaxation in a fixed cell, 8 runs (spin-polarised, cell with vacuum): from 3.4 min (88 atoms, 6 k-points, 8 steps) to 15 min (176 atoms, 4 k-points, 10 steps) on 16 vCPUs (AMD EPYC), summing to 73 min.", "Our DFT code, r²SCAN relaxation in a fixed cell, 4 runs (spin-polarised, cell with vacuum): from 9.2 min (264 atoms, 4 k-points, 6 steps) to 99 min (264 atoms, 9 k-points, 21 steps) on 32 vCPUs, summing to 2.3 h.", "Our DFT code, r²SCAN single point with band energies, 3 runs (spin-polarised): from 29 s (44 atoms, 18 k-points, bands at 1 k-point) to 12 min (132 atoms, 15 k-points, bands at 17 k-points, cell with vacuum) on 16 vCPUs (AMD EPYC), summing to 24 min.", "Our DFT code, r²SCAN single point with band energies, 3 runs (spin-polarised, cell with vacuum): from 13 min (132 atoms, 54 k-points, bands at 17 k-points) to 83 min (264 atoms, 20 k-points, bands at 14 k-points) on 32 vCPUs, summing to 2.0 h.", "Our DFT code, HSE06 single point with band energies (44 atoms, 18 k-points, bands at 1 k-point, spin-polarised): 11 min on 32 vCPUs (AMD EPYC).", "Our DFT code, HSE06 single point, unfinished (88 atoms, 6 k-points, spin-polarised, cell with vacuum): 5.0 h on 32 vCPUs (AMD EPYC).", "Our DFT code, HSE06 single point, out of memory (176 atoms, 4 k-points, spin-polarised, cell with vacuum): 1.9 min on 16 vCPUs (AMD EPYC).", "Together these used 526 vCPU-hours.", "These runs were for 8 cuts of its faces together."]}}